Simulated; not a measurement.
{"formula": "V3Mn8In", "space_group": "P3m1", "property": "electric field gradients and quadrupole couplings", "method": {"name": "r²SCAN", "program": "dft", "known_error": "In our tests on 74 crystals, none a known magnet or with a U, 83 quadrupole couplings lay typically 10% from the measured ones, but small ones can be far off, and in four salts with nearly degenerate d orbitals Fe's Mössbauer splittings were mostly 1.6 to 3 times too large."}, "notes": ["The gradients are for atoms at rest. Vzz is the tensor's principal value of largest size. A coupling is the size of eQVzz/h, for the isotope's tabulated quadrupole moment Q (Stone, IAEA, INDC(NDS)-0833, 2021). A site's number counts its element's sites in the structure's order.", "Spin–orbit coupling is left out, which can move the gradients at and beside In. In our tests it moved some heavy elements' by next to nothing, and Bi's in Bi₂Se₃ by over half.", "The remaining notes are on the crystal's structure and ground state.", "r²SCAN can give a metal moments that are too large, or that the real one lacks, and can choose the wrong order.", "r²SCAN's large moments on Mn made several metals' volumes over 5% too large in our tests."], "caution": "Some of these results are doubtful; see the notes after them.", "values": {"sites": {"V1": {"Vzz_1e21_V_per_m2": -3.34, "asymmetry": 0.44, "isotope": "51V", "quadrupole_coupling_size_MHz": 4.19, "highest_NQR_line_MHz": 0.881}, "V2": {"Vzz_1e21_V_per_m2": -3.24, "asymmetry": 0.32, "isotope": "51V", "quadrupole_coupling_size_MHz": 4.07, "highest_NQR_line_MHz": 0.864}, "V3": {"Vzz_1e21_V_per_m2": -2.13, "asymmetry": 0.02, "isotope": "51V", "quadrupole_coupling_size_MHz": 2.68, "highest_NQR_line_MHz": 0.574}, "Mn1": {"Vzz_1e21_V_per_m2": -4.0, "asymmetry": 0.46, "isotope": "55Mn", "quadrupole_coupling_size_MHz": 31.9, "highest_NQR_line_MHz": 9.21}, "Mn2": {"Vzz_1e21_V_per_m2": -5.65, "asymmetry": 0.25, "isotope": "55Mn", "quadrupole_coupling_size_MHz": 45.1, "highest_NQR_line_MHz": 13.4}, "Mn3": {"Vzz_1e21_V_per_m2": 3.3, "asymmetry": 0.56, "isotope": "55Mn", "quadrupole_coupling_size_MHz": 26.3, "highest_NQR_line_MHz": 7.48}, "Mn4": {"Vzz_1e21_V_per_m2": -4.49, "asymmetry": 0.93, "isotope": "55Mn", "quadrupole_coupling_size_MHz": 35.8, "highest_NQR_line_MHz": 9.58}, "In": {"Vzz_1e21_V_per_m2": -3.6, "asymmetry": 0.62, "Vzz_axis": "along c (towards a neighbouring V)", "isotope": "115In", "quadrupole_coupling_size_MHz": 67.3, "highest_NQR_line_MHz": 10.9}}}, "structure": {"cell": {"a": 5.026, "c": 7.946}, "sites": [["V", "1a", 0, 0, 0], ["V", "1a", 0, 0, 0.362], ["V", "1b", "1/3", "2/3", 0.4943], ["Mn", "1c", "2/3", "1/3", 0.4299], ["Mn", "1c", "2/3", "1/3", 0.9325], ["Mn", "3d", 0.4953, 0.5047, 0.1894], ["Mn", "3d", 0.8391, 0.1609, 0.6729], ["In", "1b", "1/3", "2/3", 0.865]], "relaxed_in": "r²SCAN", "starting_structure": "a guess, made by putting other elements into a known structure and scaling its cell"}, "ground_state": {"method": "r²SCAN", "program": "dft", "energy_above_hull_meV_per_atom": 189, "magnetic_order": "antiferromagnetic"}, "notes_on_the_results": {"notes": ["By Löwdin's projections, In's p orbital along the axis of Vzz holds 1.05 electrons, and the two across it 1.01 each on average. These counts move charge from anions to cations, so they compare only between sites with like neighbours, and to about 0.03 electron. In our tests an imbalance of under 0.2 electron followed the gradient poorly.", "At V1, V2, V3, Mn1, Mn2, Mn3 and Mn4, a coarser mesh of k-points may change the gradient by up to a quarter, or by 0.04 × 10²¹ V/m² where it is small.", "The gradients are those of the magnetic state, whose order, uneven filling of the orbitals or slight distortion can give a site a gradient or an asymmetry that the structure's symmetry forbids. Where it makes a site's atoms differ, the largest is given. Vzz runs from −3.13 to +3.30 at Mn3 and from −4.49 to −3.12 at Mn4. An NQR line leaves out the hyperfine field of that order, which would split it.", "Where the asymmetry is near 1, Vzz's sign and axis say little.", "The remaining notes are on the crystal's structure and ground state.", "In its magnetic order, a distortion strains the crystal by up to 0.7% and shifts atoms by up to 0.08 Å, which is averaged out in the structure that is given."]}, "run_times": {"this_property": ["r²SCAN single point with electric field gradients, 2 runs (24 atoms, spin-polarised): 4.0 min (240 k-points) and 13 min (540 k-points) on 16 vCPUs (AMD EPYC).", "r²SCAN single point (24 atoms, 240 k-points, spin-polarised): 6.5 min on 16 vCPUs (Intel Xeon).", "Together these used 6.2 vCPU-hours."]}}